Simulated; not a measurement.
{"material": "amorphous Tm₀.₉Y₀.₁O₁.₅ on GaN", "family": "amorphous insulators on GaN and silicon carbide", "design": {"channel": "GaN", "host": "Tm", "guest": "Y", "share": 0.1, "nitrogen": 0}, "what": "one periodic stack of partly crystallised Tm₀.₉Y₀.₁O₁.₅ and GaN(0001), with two interfaces", "formula": "Ga120Tm36Y4H18N120O69", "method": "Quenched from the melt with the learned potential PET-MAD, and partly relaxed in r²SCAN (our DFT code) with the channel's inner planes held. The barriers use this stack's line-up, HSE06 edges for the channel, and dielectric-dependent PBE0 edges for the vibrating glass. The channel is two mirrored halves, whose backs are capped with hydrogen and face each other across a gap.", "check_against_measurements": {"summary": "Barriers for holes were compared with 18 photoemission values from three groups, mostly of simple oxides on GaN. A change of insulator within one group's values was 0.63 eV off, against 1.03 eV for predicting no change, but among the metal oxides alone it was hardly better than predicting no change. Barriers for electrons failed the same check (1.6 eV off, no better than no change), and oxynitrides, the interface's own dipole and the other properties are unchecked.", "properties": {"barrier for holes": {"bar": "missed, with an error in a change of 0.63 eV, where 0.5 was allowed and predicting no change gives 1.03", "least_change_taken_as_resolved": "0.65 eV"}}, "failed": {"barrier for electrons": "an error in a change of 1.63 eV, against a bar of 0.50 and 1.60 for predicting no change"}}, "known_limit": "Against 12 measured cases on GaN and SiC, ten of this method's conduction edges were within about 0.8 eV, as often high as low. MgO's was about 3 eV too low, and that of an oxide of Al and Ti 1.5 eV too high. So a change in the barrier for electrons between insulators was no better than predicting none. Where our DFT code holds a lanthanide's 4f shell in the core, it uses pslibrary's PAW files with an added f projector. That projector was set by agreement with VASP, so a repeat in VASP isn't wholly independent.", "caveats": ["The learned potential treated Tm as Lu. DFT has Tm with its 4f shell in the core, so the edges leave out any 4f levels.", "By our own rule, a cell is partly crystallised if its cations' strongest Bragg peak is over half a perfect crystal's. Glassy ones have 0.15 to 0.4 of it, and some lie between.", "The hybrid's gaps of these glasses can miss those of real films by about 2 eV either way. Silica's is 9.9 eV against a measured 8.9 (Afanas'ev and Stesmans, 2000), and MgO's barriers on GaN are 2.3 eV for holes and 0.1 for electrons, against a measured 1.2 and 2.8 (Supardan and colleagues, 2019)."], "quench_ps": 13.8, "partly_crystallised": true, "strongest_bragg_peak_of_the_cations": 0.513, "barriers_ev": {"electrons": 2.323, "holes": 0.337}, "r2scan_gap_at_one_k_point_ev": 1.777, "largest_force_left_ev_angstrom": 0.072, "structure_from_learned_potential": {"lattice_angstrom": [[9.567, 5.524, 0.0], [-9.567, 5.524, 0.0], [0.0, 0.0, 45.14]], "sites_fractional": [["Ga", 0.9934, 0.4936, 0.6233], ["Ga", 0.1658, 0.8358, 0.6227], ["Ga", 0.0026, 0.005, 0.6217], ["Ga", 0.1683, 0.3346, 0.6235], ["Ga", 0.3315, 0.6675, 0.6219], ["Ga", 0.3365, 0.1702, 0.6221], ["Ga", 0.5025, 0.5032, 0.6222], ["Ga", 0.6646, 0.8339, 0.6217], ["Ga", 0.4988, 0.9997, 0.6215], ["Ga", 0.6684, 0.3382, 0.6204], ["Ga", 0.836, 0.6711, 0.621], ["Ga", 0.8338, 0.1689, 0.6109], ["N", 0.162, 0.6649, 0.6089], ["N", 0.3337, 0.0023, 0.6075], ["N", 0.1691, 0.1702, 0.6079], ["N", 0.3337, 0.5014, 0.6083], ["N", 0.4986, 0.8336, 0.6074], ["N", 0.5005, 0.3363, 0.6072], ["N", 0.6672, 0.6691, 0.6072], ["N", 0.8328, 0.9997, 0.6069], ["N", 0.6654, 0.1682, 0.6067], ["N", 0.8352, 0.5032, 0.6071], ["N", 0.0019, 0.8385, 0.6074], ["N", 0.004, 0.334, 0.6062], ["Ga", 0.1661, 0.6668, 0.5649], ["Ga", 0.3326, 0.0002, 0.5643], ["Ga", 0.1674, 0.1675, 0.5645], ["Ga", 0.3337, 0.5003, 0.5646], ["Ga", 0.4995, 0.833, 0.5641], ["Ga", 0.4993, 0.3338, 0.564], ["Ga", 0.6664, 0.6662, 0.5641], ["Ga", 0.8334, 0.9971, 0.5628], ["Ga", 0.6636, 0.1667, 0.5626], ["Ga", 0.8342, 0.5008, 0.564], ["Ga", 0.0007, 0.8338, 0.5642], ["Ga", 0.0038, 0.3365, 0.5628], ["N", 0.0, 0.5, 0.5499], ["N", 0.1667, 0.8333, 0.5499], ["N", 0.0, 0.0, 0.5499], ["N", 0.1667, 0.3333, 0.5499], ["N", 0.3333, 0.6667, 0.5499], ["N", 0.3333, 0.1667, 0.5499], ["N", 0.5, 0.5, 0.5499], ["N", 0.6667, 0.8333, 0.5499], ["N", 0.5, 0.0, 0.5499], ["N", 0.6667, 0.3333, 0.5499], ["N", 0.8333, 0.6667, 0.5499], ["N", 0.8333, 0.1667, 0.5499], ["Ga", 0.0, 0.5, 0.5065], ["Ga", 0.1667, 0.8333, 0.5065], ["Ga", 0.0, 0.0, 0.5065], ["Ga", 0.1667, 0.3333, 0.5065], ["Ga", 0.3333, 0.6667, 0.5065], ["Ga", 0.3333, 0.1667, 0.5065], ["Ga", 0.5, 0.5, 0.5065], ["Ga", 0.6667, 0.8333, 0.5065], ["Ga", 0.5, 0.0, 0.5065], ["Ga", 0.6667, 0.3333, 0.5065], ["Ga", 0.8333, 0.6667, 0.5065], ["Ga", 0.8333, 0.1667, 0.5065], ["N", 0.1667, 0.6667, 0.4923], ["N", 0.3333, 1.0, 0.4923], ["N", 0.1667, 0.1667, 0.4923], ["N", 0.3333, 0.5, 0.4923], ["N", 0.5, 0.8333, 0.4923], ["N", 0.5, 0.3333, 0.4923], ["N", 0.6667, 0.6667, 0.4923], ["N", 0.8333, 1.0, 0.4923], ["N", 0.6667, 0.1667, 0.4923], ["N", 0.8333, 0.5, 0.4923], ["N", 0.0, 0.8333, 0.4923], ["N", 1.0, 0.3333, 0.4923], ["Ga", 0.1667, 0.6667, 0.449], ["Ga", 0.3333, 1.0, 0.449], ["Ga", 0.1667, 0.1667, 0.449], ["Ga", 0.3333, 0.5, 0.449], ["Ga", 0.5, 0.8333, 0.449], ["Ga", 0.5, 0.3333, 0.449], ["Ga", 0.6667, 0.6667, 0.449], ["Ga", 0.8333, 1.0, 0.449], ["Ga", 0.6667, 0.1667, 0.449], ["Ga", 0.8333, 0.5, 0.449], ["Ga", 0.0, 0.8333, 0.449], ["Ga", 1.0, 0.3333, 0.449], ["N", 0.0, 0.5, 0.4348], ["N", 0.1667, 0.8333, 0.4348], ["N", 0.0, 0.0, 0.4348], ["N", 0.1667, 0.3333, 0.4348], ["N", 0.3333, 0.6667, 0.4348], ["N", 0.3333, 0.1667, 0.4348], ["N", 0.5, 0.5, 0.4348], ["N", 0.6667, 0.8333, 0.4348], ["N", 0.5, 0.0, 0.4348], ["N", 0.6667, 0.3333, 0.4348], ["N", 0.8333, 0.6667, 0.4348], ["N", 0.8333, 0.1667, 0.4348], ["Ga", 0.0, 0.5, 0.3914], ["Ga", 0.1667, 0.8333, 0.3914], ["Ga", 0.0, 0.0, 0.3914], ["Ga", 0.1667, 0.3333, 0.3914], ["Ga", 0.3333, 0.6667, 0.3914], ["Ga", 0.3333, 0.1667, 0.3914], ["Ga", 0.5, 0.5, 0.3914], ["Ga", 0.6667, 0.8333, 0.3914], ["Ga", 0.5, 0.0, 0.3914], ["Ga", 0.6667, 0.3333, 0.3914], ["Ga", 0.8333, 0.6667, 0.3914], ["Ga", 0.8333, 0.1667, 0.3914], ["N", 0.1667, 0.6667, 0.3772], ["N", 0.3333, 1.0, 0.3772], ["N", 0.1667, 0.1667, 0.3772], ["N", 0.3333, 0.5, 0.3772], ["N", 0.5, 0.8333, 0.3772], ["N", 0.5, 0.3333, 0.3772], ["N", 0.6667, 0.6667, 0.3772], ["N", 0.8333, 1.0, 0.3772], ["N", 0.6667, 0.1667, 0.3772], ["N", 0.8333, 0.5, 0.3772], ["N", 0.0, 0.8333, 0.3772], ["N", 1.0, 0.3333, 0.3772], ["H", 0.3333, 1.0, 0.3546], ["H", 0.1667, 0.1667, 0.3546], ["H", 0.3333, 0.5, 0.3546], ["H", 0.5, 0.8333, 0.3546], ["H", 0.6667, 0.6667, 0.3546], ["H", 0.6667, 0.1667, 0.3546], ["H", 0.8333, 0.5, 0.3546], ["H", 0.0, 0.8333, 0.3546], ["H", 1.0, 0.3333, 0.3546], ["Ga", 0.9971, 0.5029, 0.9978], ["Ga", 0.1662, 0.8365, 0.0084], ["Ga", 0.9988, 0.0015, 0.9988], ["Ga", 0.1664, 0.337, 0.0014], ["Ga", 0.3327, 0.6644, 0.0082], ["Ga", 0.3334, 0.179, 0.9966], ["Ga", 0.505, 0.5054, 0.9988], ["Ga", 0.6679, 0.8452, 0.9991], ["Ga", 0.5028, 0.0051, 0.0072], ["Ga", 0.6645, 0.331, 0.9971], ["Ga", 0.8319, 0.6655, 0.9981], ["Ga", 0.8428, 0.1751, 0.9982], ["N", 0.1671, 0.6689, 0.0145], ["N", 0.3345, 0.0071, 0.0124], ["N", 0.1646, 0.1675, 0.014], ["N", 0.3385, 0.5025, 0.0157], ["N", 0.4968, 0.835, 0.0152], ["N", 0.5004, 0.3354, 0.0136], ["N", 0.6698, 0.6762, 0.013], ["N", 0.8365, 0.0069, 0.0142], ["N", 0.6708, 0.1681, 0.0139], ["N", 0.8309, 0.4995, 0.0132], ["N", 0.998, 0.832, 0.0145], ["N", 0.0025, 0.3427, 0.0149], ["Ga", 0.1644, 0.6642, 0.0593], ["Ga", 0.3341, 0.0035, 0.0589], ["Ga", 0.1661, 0.1662, 0.0571], ["Ga", 0.3344, 0.4977, 0.0589], ["Ga", 0.502, 0.8336, 0.0595], ["Ga", 0.5006, 0.3338, 0.0566], ["Ga", 0.6671, 0.6676, 0.0566], ["Ga", 0.8344, 0.0018, 0.0571], ["Ga", 0.6707, 0.1703, 0.0578], ["Ga", 0.8326, 0.4998, 0.0566], ["Ga", 0.9962, 0.8329, 0.0583], ["Ga", 0.0, 0.3343, 0.0575], ["N", 0.0, 0.5, 0.0717], ["N", 0.1667, 0.8333, 0.0717], ["N", 0.0, 0.0, 0.0717], ["N", 0.1667, 0.3333, 0.0717], ["N", 0.3333, 0.6667, 0.0717], ["N", 0.3333, 0.1667, 0.0717], ["N", 0.5, 0.5, 0.0717], ["N", 0.6667, 0.8333, 0.0717], ["N", 0.5, 0.0, 0.0717], ["N", 0.6667, 0.3333, 0.0717], ["N", 0.8333, 0.6667, 0.0717], ["N", 0.8333, 0.1667, 0.0717], ["Ga", 0.0, 0.5, 0.1151], ["Ga", 0.1667, 0.8333, 0.1151], ["Ga", 0.0, 0.0, 0.1151], ["Ga", 0.1667, 0.3333, 0.1151], ["Ga", 0.3333, 0.6667, 0.1151], ["Ga", 0.3333, 0.1667, 0.1151], ["Ga", 0.5, 0.5, 0.1151], ["Ga", 0.6667, 0.8333, 0.1151], ["Ga", 0.5, 0.0, 0.1151], ["Ga", 0.6667, 0.3333, 0.1151], ["Ga", 0.8333, 0.6667, 0.1151], ["Ga", 0.8333, 0.1667, 0.1151], ["N", 0.1667, 0.6667, 0.1293], ["N", 0.3333, 1.0, 0.1293], ["N", 0.1667, 0.1667, 0.1293], ["N", 0.3333, 0.5, 0.1293], ["N", 0.5, 0.8333, 0.1293], ["N", 0.5, 0.3333, 0.1293], ["N", 0.6667, 0.6667, 0.1293], ["N", 0.8333, 1.0, 0.1293], ["N", 0.6667, 0.1667, 0.1293], ["N", 0.8333, 0.5, 0.1293], ["N", 0.0, 0.8333, 0.1293], ["N", 1.0, 0.3333, 0.1293], ["Ga", 0.1667, 0.6667, 0.1726], ["Ga", 0.3333, 1.0, 0.1726], ["Ga", 0.1667, 0.1667, 0.1726], ["Ga", 0.3333, 0.5, 0.1726], ["Ga", 0.5, 0.8333, 0.1726], ["Ga", 0.5, 0.3333, 0.1726], ["Ga", 0.6667, 0.6667, 0.1726], ["Ga", 0.8333, 1.0, 0.1726], ["Ga", 0.6667, 0.1667, 0.1726], ["Ga", 0.8333, 0.5, 0.1726], ["Ga", 0.0, 0.8333, 0.1726], ["Ga", 1.0, 0.3333, 0.1726], ["N", 0.0, 0.5, 0.1868], ["N", 0.1667, 0.8333, 0.1868], ["N", 0.0, 0.0, 0.1868], ["N", 0.1667, 0.3333, 0.1868], ["N", 0.3333, 0.6667, 0.1868], ["N", 0.3333, 0.1667, 0.1868], ["N", 0.5, 0.5, 0.1868], ["N", 0.6667, 0.8333, 0.1868], ["N", 0.5, 0.0, 0.1868], ["N", 0.6667, 0.3333, 0.1868], ["N", 0.8333, 0.6667, 0.1868], ["N", 0.8333, 0.1667, 0.1868], ["Ga", 0.0, 0.5, 0.2301], ["Ga", 0.1667, 0.8333, 0.2301], ["Ga", 0.0, 0.0, 0.2301], ["Ga", 0.1667, 0.3333, 0.2301], ["Ga", 0.3333, 0.6667, 0.2301], ["Ga", 0.3333, 0.1667, 0.2301], ["Ga", 0.5, 0.5, 0.2301], ["Ga", 0.6667, 0.8333, 0.2301], ["Ga", 0.5, 0.0, 0.2301], ["Ga", 0.6667, 0.3333, 0.2301], ["Ga", 0.8333, 0.6667, 0.2301], ["Ga", 0.8333, 0.1667, 0.2301], ["N", 0.1667, 0.6667, 0.2443], ["N", 0.3333, 1.0, 0.2443], ["N", 0.1667, 0.1667, 0.2443], ["N", 0.3333, 0.5, 0.2443], ["N", 0.5, 0.8333, 0.2443], ["N", 0.5, 0.3333, 0.2443], ["N", 0.6667, 0.6667, 0.2443], ["N", 0.8333, 1.0, 0.2443], ["N", 0.6667, 0.1667, 0.2443], ["N", 0.8333, 0.5, 0.2443], ["N", 0.0, 0.8333, 0.2443], ["N", 1.0, 0.3333, 0.2443], ["H", 0.3333, 1.0, 0.2669], ["H", 0.1667, 0.1667, 0.2669], ["H", 0.3333, 0.5, 0.2669], ["H", 0.5, 0.8333, 0.2669], ["H", 0.6667, 0.6667, 0.2669], ["H", 0.6667, 0.1667, 0.2669], ["H", 0.8333, 0.5, 0.2669], ["H", 0.0, 0.8333, 0.2669], ["H", 1.0, 0.3333, 0.2669], ["Y", 0.0236, 0.7071, 0.7418], ["Tm", 0.3753, 0.46, 0.8114], ["O", 0.1519, 0.6763, 0.8968], ["O", 0.8174, 0.4806, 0.9029], ["O", 0.5099, 0.636, 0.7735], ["O", 0.003, 0.337, 0.7188], ["Tm", 0.5825, 0.2921, 0.8064], ["O", 0.3744, 0.2851, 0.7861], ["O", 0.6565, 0.886, 0.9605], ["O", 0.3065, 0.1808, 0.9572], ["Tm", 0.1871, 0.0983, 0.8148], ["O", 0.6717, 0.8432, 0.6624], ["O", 0.5105, 0.5113, 0.6638], ["Tm", 0.053, 0.4663, 0.8099], ["O", 0.4298, 0.8529, 0.7795], ["Y", 0.7349, 0.1105, 0.9222], ["O", 0.6651, 0.3384, 0.6607], ["O", 0.7424, 0.9484, 0.7782], ["O", 0.3996, 0.0873, 0.8292], ["Tm", 0.9191, 0.9482, 0.7555], ["Tm", 0.8382, 0.8445, 0.6877], ["O", 0.8383, 0.6821, 0.6614], ["Tm", 0.3082, 0.634, 0.8713], ["Tm", 0.8619, 0.1217, 0.8123], ["Tm", 0.3645, 0.1563, 0.75], ["O", 0.968, 0.4332, 0.6616], ["O", 0.5697, 0.1707, 0.7628], ["Tm", 0.6499, 0.5572, 0.7591], ["O", 0.0049, 0.8722, 0.7189], ["O", 0.0259, 0.5465, 0.9583], ["O", 0.2092, 0.9819, 0.7744], ["O", 0.8268, 0.6566, 0.9571], ["O", 0.3428, 0.1827, 0.6635], ["Tm", 0.6167, 0.5528, 0.8642], ["O", 0.3454, 0.0198, 0.7126], ["O", 0.3018, 0.2826, 0.8453], ["O", 0.6741, 0.6663, 0.7144], ["O", 0.0045, 0.8454, 0.9002], ["Tm", 0.1792, 0.8499, 0.8719], ["O", 0.6108, 0.1354, 0.8843], ["O", 0.3389, 0.8221, 0.8477], ["O", 0.4872, 0.8248, 0.7198], ["O", 0.2361, 0.467, 0.9028], ["Tm", 0.1499, 0.0356, 0.9271], ["Tm", 0.5353, 0.1756, 0.6891], ["O", 0.7615, 0.4533, 0.7811], ["Tm", 0.6027, 0.9903, 0.7514], ["O", 0.5209, 0.346, 0.7169], ["Tm", 0.6427, 0.7624, 0.8112], ["Tm", 0.8117, 0.3457, 0.8652], ["O", 0.707, 0.9426, 0.8406], ["O", 0.629, 0.3672, 0.8514], ["O", 0.0125, 0.0821, 0.8437], ["Tm", 0.3263, 0.3695, 0.9309], ["Tm", 0.5541, 0.0109, 0.8463], ["O", 0.9831, 0.958, 0.9597], ["Tm", 0.5116, 0.6837, 0.6902], ["Tm", 0.3349, 0.8448, 0.6895], ["O", 0.4875, 0.3869, 0.9001], ["Tm", 0.9775, 0.6511, 0.9224], ["O", 0.7864, 0.7353, 0.8407], ["Tm", 0.4332, 0.211, 0.8721], ["Tm", 0.0486, 0.3936, 0.9334], ["O", 0.223, 0.4716, 0.7795], ["Tm", 0.1127, 0.2956, 0.7528], ["Tm", 0.1433, 0.5035, 0.6891], ["O", 0.1682, 0.3395, 0.6646], ["O", 0.7036, 0.1672, 0.7129], ["Y", 0.88, 0.1774, 0.6887], ["O", 0.9972, 0.0199, 0.6627], ["O", 0.4884, 0.6354, 0.8464], ["O", 0.5015, 0.0043, 0.662], ["O", 0.3307, 0.671, 0.6635], ["O", 0.2962, 0.0296, 0.8961], ["O", 0.1885, 0.3796, 0.9627], ["Tm", 0.7809, 0.8222, 0.9369], ["O", 0.955, 0.2942, 0.8402], ["O", 0.2141, 0.4851, 0.8391], ["Tm", 0.3422, 0.349, 0.6913], ["O", 0.9309, 0.2959, 0.777], ["O", 0.1759, 0.8555, 0.6634], ["O", 0.8007, 0.9729, 0.9056], ["O", 0.2066, 0.1901, 0.7232], ["Tm", 0.8718, 0.9085, 0.8694], ["Tm", 0.3464, 0.6611, 0.7535], ["O", 0.508, 0.506, 0.9588], ["O", 0.9481, 0.5344, 0.8402], ["O", 0.9151, 0.2766, 0.8984], ["O", 0.3265, 0.512, 0.7157], ["O", 0.0941, 0.6684, 0.7858], ["O", 0.1862, 0.6779, 0.72], ["O", 0.0968, 0.8695, 0.8302], ["O", 0.8404, 0.5223, 0.7242], ["O", 0.0444, 0.1222, 0.7832], ["O", 0.6019, 0.5252, 0.8091], ["Tm", 0.1121, 0.2862, 0.8679], ["O", 0.6495, 0.3042, 0.9578], ["Tm", 0.1665, 0.017, 0.689], ["Tm", 0.6546, 0.4675, 0.9322], ["Tm", 0.7968, 0.333, 0.7483], ["O", 0.8461, 0.7404, 0.7716], ["O", 0.6979, 0.6706, 0.9031], ["O", 0.6938, 0.1817, 0.8206], ["Y", 0.8977, 0.6585, 0.8133], ["Tm", 0.706, 0.5103, 0.6885], ["Tm", 0.2679, 0.8665, 0.803], ["O", 0.1486, 0.1967, 0.9072], ["O", 0.849, 0.012, 0.7177], ["O", 0.8767, 0.2169, 0.9591]]}, "structure_after_r2scan": {"lattice_angstrom": [[9.567, 5.524, 0.0], [-9.567, 5.524, 0.0], [0.0, 0.0, 45.14]], "sites_fractional": [["Ga", 0.9931, 0.4918, 0.6229], ["Ga", 0.1647, 0.8323, 0.6227], ["Ga", 0.0012, 0.0015, 0.622], ["Ga", 0.1682, 0.3313, 0.6234], ["Ga", 0.3299, 0.6631, 0.6221], ["Ga", 0.3352, 0.1662, 0.6224], ["Ga", 0.5015, 0.4994, 0.6225], ["Ga", 0.6632, 0.8307, 0.622], ["Ga", 0.4966, 0.9949, 0.6218], ["Ga", 0.667, 0.3343, 0.6207], ["Ga", 0.8344, 0.6669, 0.6209], ["Ga", 0.834, 0.1682, 0.6115], ["N", 0.1618, 0.6625, 0.6085], ["N", 0.3326, 0.9991, 0.6074], ["N", 0.168, 0.1663, 0.6078], ["N", 0.3335, 0.4984, 0.608], ["N", 0.4973, 0.8297, 0.6073], ["N", 0.4993, 0.3329, 0.6072], ["N", 0.6661, 0.6664, 0.6072], ["N", 0.8317, 0.998, 0.6072], ["N", 0.664, 0.1645, 0.6068], ["N", 0.8332, 0.4994, 0.6068], ["N", 0.0004, 0.8352, 0.6073], ["N", 0.0044, 0.332, 0.606], ["Ga", 0.1661, 0.6665, 0.5651], ["Ga", 0.3326, 1.0, 0.5646], ["Ga", 0.1674, 0.1672, 0.5647], ["Ga", 0.3338, 0.5, 0.5648], ["Ga", 0.4993, 0.8325, 0.5644], ["Ga", 0.4991, 0.3335, 0.5644], ["Ga", 0.6662, 0.6659, 0.5644], ["Ga", 0.8332, 0.997, 0.5633], ["Ga", 0.6636, 0.1663, 0.563], ["Ga", 0.8338, 0.5005, 0.5641], ["Ga", 0.0006, 0.8334, 0.5644], ["Ga", 0.0039, 0.3362, 0.563], ["N", 0.0, 0.5, 0.5499], ["N", 0.1667, 0.8333, 0.5499], ["N", 0.0, 0.0, 0.5499], ["N", 0.1667, 0.3333, 0.5499], ["N", 0.3333, 0.6667, 0.5499], ["N", 0.3333, 0.1667, 0.5499], ["N", 0.5, 0.5, 0.5499], ["N", 0.6667, 0.8333, 0.5499], ["N", 0.5, 0.0, 0.5499], ["N", 0.6667, 0.3333, 0.5499], ["N", 0.8333, 0.6667, 0.5499], ["N", 0.8333, 0.1667, 0.5499], ["Ga", 0.0, 0.5, 0.5065], ["Ga", 0.1667, 0.8333, 0.5065], ["Ga", 0.0, 0.0, 0.5065], ["Ga", 0.1667, 0.3333, 0.5065], ["Ga", 0.3333, 0.6667, 0.5065], ["Ga", 0.3333, 0.1667, 0.5065], ["Ga", 0.5, 0.5, 0.5065], ["Ga", 0.6667, 0.8333, 0.5065], ["Ga", 0.5, 0.0, 0.5065], ["Ga", 0.6667, 0.3333, 0.5065], ["Ga", 0.8333, 0.6667, 0.5065], ["Ga", 0.8333, 0.1667, 0.5065], ["N", 0.1667, 0.6667, 0.4923], ["N", 0.3333, 1.0, 0.4923], ["N", 0.1667, 0.1667, 0.4923], ["N", 0.3333, 0.5, 0.4923], ["N", 0.5, 0.8333, 0.4923], ["N", 0.5, 0.3333, 0.4923], ["N", 0.6667, 0.6667, 0.4923], ["N", 0.8333, 1.0, 0.4923], ["N", 0.6667, 0.1667, 0.4923], ["N", 0.8333, 0.5, 0.4923], ["N", 0.0, 0.8333, 0.4923], ["N", 1.0, 0.3333, 0.4923], ["Ga", 0.1667, 0.6667, 0.449], ["Ga", 0.3333, 1.0, 0.449], ["Ga", 0.1667, 0.1667, 0.449], ["Ga", 0.3333, 0.5, 0.449], ["Ga", 0.5, 0.8333, 0.449], ["Ga", 0.5, 0.3333, 0.449], ["Ga", 0.6667, 0.6667, 0.449], ["Ga", 0.8333, 1.0, 0.449], ["Ga", 0.6667, 0.1667, 0.449], ["Ga", 0.8333, 0.5, 0.449], ["Ga", 0.0, 0.8333, 0.449], ["Ga", 1.0, 0.3333, 0.449], ["N", 0.0, 0.5, 0.4348], ["N", 0.1667, 0.8333, 0.4348], ["N", 0.0, 0.0, 0.4348], ["N", 0.1667, 0.3333, 0.4348], ["N", 0.3333, 0.6667, 0.4348], ["N", 0.3333, 0.1667, 0.4348], ["N", 0.5, 0.5, 0.4348], ["N", 0.6667, 0.8333, 0.4348], ["N", 0.5, 0.0, 0.4348], ["N", 0.6667, 0.3333, 0.4348], ["N", 0.8333, 0.6667, 0.4348], ["N", 0.8333, 0.1667, 0.4348], ["Ga", 0.0, 0.5, 0.3914], ["Ga", 0.1667, 0.8333, 0.3914], ["Ga", 0.0, 0.0, 0.3914], ["Ga", 0.1667, 0.3333, 0.3914], ["Ga", 0.3333, 0.6667, 0.3914], ["Ga", 0.3333, 0.1667, 0.3914], ["Ga", 0.5, 0.5, 0.3914], ["Ga", 0.6667, 0.8333, 0.3914], ["Ga", 0.5, 0.0, 0.3914], ["Ga", 0.6667, 0.3333, 0.3914], ["Ga", 0.8333, 0.6667, 0.3914], ["Ga", 0.8333, 0.1667, 0.3914], ["N", 0.1667, 0.6667, 0.3772], ["N", 0.3333, 1.0, 0.3772], ["N", 0.1667, 0.1667, 0.3772], ["N", 0.3333, 0.5, 0.3772], ["N", 0.5, 0.8333, 0.3772], ["N", 0.5, 0.3333, 0.3772], ["N", 0.6667, 0.6667, 0.3772], ["N", 0.8333, 1.0, 0.3772], ["N", 0.6667, 0.1667, 0.3772], ["N", 0.8333, 0.5, 0.3772], ["N", 0.0, 0.8333, 0.3772], ["N", 1.0, 0.3333, 0.3772], ["H", 0.3333, 1.0, 0.3546], ["H", 0.1667, 0.1667, 0.3546], ["H", 0.3333, 0.5, 0.3546], ["H", 0.5, 0.8333, 0.3546], ["H", 0.6667, 0.6667, 0.3546], ["H", 0.6667, 0.1667, 0.3546], ["H", 0.8333, 0.5, 0.3546], ["H", 0.0, 0.8333, 0.3546], ["H", 1.0, 0.3333, 0.3546], ["Ga", 0.9983, 0.5023, 0.9977], ["Ga", 0.1655, 0.8332, 0.0073], ["Ga", 0.9982, 0.9977, 0.9978], ["Ga", 0.1637, 0.335, 0.9996], ["Ga", 0.333, 0.6636, 0.0068], ["Ga", 0.3346, 0.1785, 0.9972], ["Ga", 0.506, 0.5036, 0.9978], ["Ga", 0.6696, 0.843, 0.9982], ["Ga", 0.5048, 0.0073, 0.0055], ["Ga", 0.6621, 0.3264, 0.9993], ["Ga", 0.8317, 0.6594, 0.999], ["Ga", 0.8426, 0.1755, 0.9978], ["N", 0.1688, 0.6683, 0.0153], ["N", 0.3342, 0.0049, 0.0125], ["N", 0.1626, 0.1659, 0.0136], ["N", 0.338, 0.501, 0.0145], ["N", 0.4982, 0.8355, 0.0141], ["N", 0.499, 0.3357, 0.0146], ["N", 0.6699, 0.674, 0.013], ["N", 0.8368, 0.0055, 0.0136], ["N", 0.6723, 0.1658, 0.0153], ["N", 0.8307, 0.4948, 0.0142], ["N", 0.9979, 0.8294, 0.0146], ["N", 0.003, 0.342, 0.0148], ["Ga", 0.1649, 0.6644, 0.059], ["Ga", 0.3341, 0.0031, 0.0582], ["Ga", 0.1653, 0.1663, 0.0565], ["Ga", 0.3342, 0.4972, 0.0578], ["Ga", 0.5019, 0.8339, 0.0585], ["Ga", 0.5001, 0.3341, 0.0569], ["Ga", 0.6669, 0.6673, 0.0563], ["Ga", 0.8346, 0.0019, 0.0564], ["Ga", 0.6704, 0.1692, 0.058], ["Ga", 0.8328, 0.499, 0.0568], ["Ga", 0.9966, 0.8329, 0.0579], ["Ga", 0.0001, 0.3343, 0.057], ["N", 0.0, 0.5, 0.0717], ["N", 0.1667, 0.8333, 0.0717], ["N", 0.0, 0.0, 0.0717], ["N", 0.1667, 0.3333, 0.0717], ["N", 0.3333, 0.6667, 0.0717], ["N", 0.3333, 0.1667, 0.0717], ["N", 0.5, 0.5, 0.0717], ["N", 0.6667, 0.8333, 0.0717], ["N", 0.5, 0.0, 0.0717], ["N", 0.6667, 0.3333, 0.0717], ["N", 0.8333, 0.6667, 0.0717], ["N", 0.8333, 0.1667, 0.0717], ["Ga", 0.0, 0.5, 0.1151], ["Ga", 0.1667, 0.8333, 0.1151], ["Ga", 0.0, 0.0, 0.1151], ["Ga", 0.1667, 0.3333, 0.1151], ["Ga", 0.3333, 0.6667, 0.1151], ["Ga", 0.3333, 0.1667, 0.1151], ["Ga", 0.5, 0.5, 0.1151], ["Ga", 0.6667, 0.8333, 0.1151], ["Ga", 0.5, 0.0, 0.1151], ["Ga", 0.6667, 0.3333, 0.1151], ["Ga", 0.8333, 0.6667, 0.1151], ["Ga", 0.8333, 0.1667, 0.1151], ["N", 0.1667, 0.6667, 0.1293], ["N", 0.3333, 1.0, 0.1293], ["N", 0.1667, 0.1667, 0.1293], ["N", 0.3333, 0.5, 0.1293], ["N", 0.5, 0.8333, 0.1293], ["N", 0.5, 0.3333, 0.1293], ["N", 0.6667, 0.6667, 0.1293], ["N", 0.8333, 1.0, 0.1293], ["N", 0.6667, 0.1667, 0.1293], ["N", 0.8333, 0.5, 0.1293], ["N", 0.0, 0.8333, 0.1293], ["N", 1.0, 0.3333, 0.1293], ["Ga", 0.1667, 0.6667, 0.1726], ["Ga", 0.3333, 1.0, 0.1726], ["Ga", 0.1667, 0.1667, 0.1726], ["Ga", 0.3333, 0.5, 0.1726], ["Ga", 0.5, 0.8333, 0.1726], ["Ga", 0.5, 0.3333, 0.1726], ["Ga", 0.6667, 0.6667, 0.1726], ["Ga", 0.8333, 1.0, 0.1726], ["Ga", 0.6667, 0.1667, 0.1726], ["Ga", 0.8333, 0.5, 0.1726], ["Ga", 0.0, 0.8333, 0.1726], ["Ga", 1.0, 0.3333, 0.1726], ["N", 0.0, 0.5, 0.1868], ["N", 0.1667, 0.8333, 0.1868], ["N", 0.0, 0.0, 0.1868], ["N", 0.1667, 0.3333, 0.1868], ["N", 0.3333, 0.6667, 0.1868], ["N", 0.3333, 0.1667, 0.1868], ["N", 0.5, 0.5, 0.1868], ["N", 0.6667, 0.8333, 0.1868], ["N", 0.5, 0.0, 0.1868], ["N", 0.6667, 0.3333, 0.1868], ["N", 0.8333, 0.6667, 0.1868], ["N", 0.8333, 0.1667, 0.1868], ["Ga", 0.0, 0.5, 0.2301], ["Ga", 0.1667, 0.8333, 0.2301], ["Ga", 0.0, 0.0, 0.2301], ["Ga", 0.1667, 0.3333, 0.2301], ["Ga", 0.3333, 0.6667, 0.2301], ["Ga", 0.3333, 0.1667, 0.2301], ["Ga", 0.5, 0.5, 0.2301], ["Ga", 0.6667, 0.8333, 0.2301], ["Ga", 0.5, 0.0, 0.2301], ["Ga", 0.6667, 0.3333, 0.2301], ["Ga", 0.8333, 0.6667, 0.2301], ["Ga", 0.8333, 0.1667, 0.2301], ["N", 0.1667, 0.6667, 0.2443], ["N", 0.3333, 1.0, 0.2443], ["N", 0.1667, 0.1667, 0.2443], ["N", 0.3333, 0.5, 0.2443], ["N", 0.5, 0.8333, 0.2443], ["N", 0.5, 0.3333, 0.2443], ["N", 0.6667, 0.6667, 0.2443], ["N", 0.8333, 1.0, 0.2443], ["N", 0.6667, 0.1667, 0.2443], ["N", 0.8333, 0.5, 0.2443], ["N", 0.0, 0.8333, 0.2443], ["N", 1.0, 0.3333, 0.2443], ["H", 0.3333, 1.0, 0.2669], ["H", 0.1667, 0.1667, 0.2669], ["H", 0.3333, 0.5, 0.2669], ["H", 0.5, 0.8333, 0.2669], ["H", 0.6667, 0.6667, 0.2669], ["H", 0.6667, 0.1667, 0.2669], ["H", 0.8333, 0.5, 0.2669], ["H", 0.0, 0.8333, 0.2669], ["H", 1.0, 0.3333, 0.2669], ["Y", 0.0188, 0.6928, 0.7429], ["Tm", 0.3641, 0.4377, 0.8112], ["O", 0.1364, 0.6449, 0.8979], ["O", 0.8282, 0.4221, 0.9112], ["O", 0.4981, 0.61, 0.7746], ["O", 0.9931, 0.3164, 0.718], ["Tm", 0.5703, 0.2706, 0.809], ["O", 0.3631, 0.2626, 0.7865], ["O", 0.66, 0.871, 0.9589], ["O", 0.2995, 0.1763, 0.9584], ["Tm", 0.1751, 0.0757, 0.8143], ["O", 0.6686, 0.8361, 0.6626], ["O", 0.5082, 0.5013, 0.6637], ["Tm", 0.0392, 0.4439, 0.8104], ["O", 0.4168, 0.8304, 0.7797], ["Y", 0.7498, 0.0768, 0.9219], ["O", 0.6594, 0.3257, 0.6607], ["O", 0.7284, 0.9242, 0.7783], ["O", 0.3787, 0.0612, 0.8314], ["Tm", 0.9032, 0.9219, 0.7562], ["Tm", 0.8333, 0.8305, 0.6879], ["O", 0.8334, 0.6699, 0.6611], ["Tm", 0.3047, 0.6102, 0.871], ["Tm", 0.8486, 0.0977, 0.813], ["Tm", 0.3551, 0.1356, 0.7508], ["O", 0.9648, 0.4307, 0.6608], ["O", 0.5581, 0.1509, 0.764], ["Tm", 0.6382, 0.5321, 0.7598], ["O", 0.9977, 0.8548, 0.7189], ["O", 0.0357, 0.5613, 0.9597], ["O", 0.1975, 0.9573, 0.7747], ["O", 0.8181, 0.6302, 0.959], ["O", 0.3383, 0.1717, 0.6636], ["Tm", 0.6139, 0.5269, 0.864], ["O", 0.3383, 0.006, 0.7122], ["O", 0.2887, 0.2634, 0.8436], ["O", 0.6701, 0.6535, 0.7143], ["O", 0.0158, 0.8364, 0.9007], ["Tm", 0.1817, 0.8278, 0.8732], ["O", 0.6294, 0.103, 0.8874], ["O", 0.3311, 0.7952, 0.8478], ["O", 0.4777, 0.8085, 0.7202], ["O", 0.223, 0.4421, 0.9023], ["Tm", 0.16, 0.0177, 0.9279], ["Tm", 0.5283, 0.1624, 0.6894], ["O", 0.7489, 0.4301, 0.7821], ["Tm", 0.5901, 0.9707, 0.7525], ["O", 0.5193, 0.334, 0.7173], ["Tm", 0.6315, 0.7419, 0.8123], ["Tm", 0.8006, 0.3092, 0.867], ["O", 0.6932, 0.9208, 0.8399], ["O", 0.6077, 0.3295, 0.8559], ["O", 0.0043, 0.0641, 0.8424], ["Tm", 0.3199, 0.3591, 0.9312], ["Tm", 0.5454, 0.9902, 0.8489], ["O", 0.9782, 0.9421, 0.9593], ["Tm", 0.5071, 0.6725, 0.6905], ["Tm", 0.3264, 0.8293, 0.69], ["O", 0.4841, 0.3789, 0.9012], ["Tm", 0.957, 0.6315, 0.9211], ["O", 0.7766, 0.7143, 0.8402], ["Tm", 0.3931, 0.1917, 0.874], ["Tm", 0.0359, 0.3998, 0.9302], ["O", 0.2095, 0.4486, 0.7793], ["Tm", 0.0976, 0.271, 0.7529], ["Tm", 0.134, 0.4866, 0.6894], ["O", 0.1701, 0.3331, 0.664], ["O", 0.6911, 0.1472, 0.7137], ["Y", 0.8624, 0.1524, 0.6896], ["O", 0.9913, 0.0095, 0.6627], ["O", 0.4811, 0.61, 0.8484], ["O", 0.4951, 0.9916, 0.6619], ["O", 0.3252, 0.6596, 0.6633], ["O", 0.3078, 0.0018, 0.8993], ["O", 0.175, 0.3749, 0.961], ["Tm", 0.7773, 0.7884, 0.9368], ["O", 0.9461, 0.2732, 0.8404], ["O", 0.2043, 0.4644, 0.839], ["Tm", 0.3399, 0.3383, 0.6919], ["O", 0.9181, 0.2733, 0.7771], ["O", 0.1718, 0.8459, 0.6631], ["O", 0.8004, 0.9286, 0.9038], ["O", 0.2035, 0.176, 0.723], ["Tm", 0.8911, 0.8844, 0.868], ["Tm", 0.3362, 0.6389, 0.7539], ["O", 0.5116, 0.4999, 0.9578], ["O", 0.9232, 0.5041, 0.8414], ["O", 0.9297, 0.2414, 0.8981], ["O", 0.3226, 0.501, 0.7151], ["O", 0.0816, 0.648, 0.7871], ["O", 0.1782, 0.6613, 0.7204], ["O", 0.0833, 0.8483, 0.833], ["O", 0.8371, 0.507, 0.7252], ["O", 0.0307, 0.0976, 0.7827], ["O", 0.5907, 0.496, 0.8115], ["Tm", 0.1041, 0.2656, 0.8677], ["O", 0.6131, 0.2689, 0.9622], ["Tm", 0.1601, 0.0056, 0.6896], ["Tm", 0.6479, 0.4305, 0.9327], ["Tm", 0.7848, 0.3139, 0.7492], ["O", 0.834, 0.7152, 0.7721], ["O", 0.7417, 0.6293, 0.9033], ["O", 0.6822, 0.1613, 0.823], ["Y", 0.8886, 0.6357, 0.8136], ["Tm", 0.7063, 0.4984, 0.6892], ["Tm", 0.2599, 0.8461, 0.8041], ["O", 0.1927, 0.178, 0.9012], ["O", 0.8432, 0.996, 0.7183], ["O", 0.87, 0.2162, 0.959]]}, "definitions": "The barrier for holes is the channel's valence edge less the insulator's, and that for electrons is the insulator's conduction edge less the channel's. By our own rule, the glass's valence edge passes over one filled level for every 20 anions, which in oxides usually puts it 0.2 to 0.7 eV under the highest, and with nitrogen can put it further. Its conduction edge passes over up to as many empty levels that are spread over fewer than ten atoms.", "run_times": ["r²SCAN and HSE06 on the channel's crystal in our DFT code (4 atoms): 11 s on 16 vCPUs (Intel Xeon).", "melt, quench and vibrations of the glass with PET-MAD, 6 runs (100 atoms): 1,523 to 2,449 s each on 4 vCPUs (AMD EPYC).", "r²SCAN relaxation of the glass in our DFT code, 6 runs (100 atoms): 182 to 982 s each on 16 vCPUs (AMD EPYC, Intel Xeon).", "levels of the glass in our DFT code, once with HSE06 and twice with dielectric-dependent PBE0, 6 runs (100 atoms): 306 to 554 s each on 16 vCPUs (AMD EPYC, Intel Xeon).", "melt and quench of the insulator on the channel with PET-MAD, 10 runs (277 atoms): 786 to 2,407 s each on 16 vCPUs (AMD EPYC, Intel Xeon).", "r²SCAN relaxation of the stack in our DFT code, 10 runs (367 atoms): 420 to 1,184 s each on 16 vCPUs (AMD EPYC, Intel Xeon)."]}